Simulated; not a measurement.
{"formula": "Cs2ThBr4Cl2", "space_group": "C2/m", "property": "effective masses", "method": {"name": "r²SCAN+rVV10 without spin–orbit coupling or phonons, as the bare bands' conductivity masses, averaged over each edge's carriers at 300 K", "program": "The DFT code and BoltzTraP2 26.3.1"}, "notes": ["A carrier's mass is the harmonic mean over directions.", "The distance to the next band is the least at one k-point, among the states within 0.1 eV of the edge.", "A density-of-states mass gives the effective density of states at 300 K, and can lie under the conductivity mass where a band isn't parabolic.", "Values are capped at 50 mₑ. A heavier mass is only rough, and the interpolation's noise can make it far too light.", "In reality an actinide's 5f bands are much changed by spin–orbit coupling and by correlation, which are left out, so the figures for any edge that is made of them are only a rough guide.", "Coordinates of k are in the reciprocal axes of the conventional cell.", "The remaining notes are on the crystal's structure and ground state.", "The gap of a halide in r²SCAN+rVV10 is typically 25 to 35% too narrow, by our tests."], "caution": "Some of these results are doubtful; see the notes after them.", "values": {"electron_mass_mₑ": "over 50", "electron_masses_by_direction_mₑ": {"along c": 33, "along b": "over 50", "normal to the bc plane": "over 50"}, "electron_density_of_states_mass_mₑ": 19, "effective_density_of_conduction_states_at_300_K_per_cm3": 2e+21, "conduction_bottom_at": "zone-boundary point k = (0, 0, 0.5)", "distance_to_the_next_conduction_band_eV": 0.09, "hole_mass_mₑ": 3.0, "hole_masses_by_direction_mₑ": {"along b": 1.5, "at 6° from c": 3.8, "at 6° from the normal to the bc plane": 17}, "hole_density_of_states_mass_mₑ": 5.1, "effective_density_of_valence_states_at_300_K_per_cm3": 2.9e+20, "valence_top_at": "near k = (0.83, 0, −0.3)", "distance_to_the_next_valence_band_eV": 0.09}, "structure": {"cell": {"a": 13.27, "b": 7.882, "c": 6.212, "beta": 91.88}, "sites": [["Cs", "4i", 0.3314, 0, 0.7382], ["Th", "2a", 0, 0, 0], ["Br", "8j", 0.0906, 0.2596, 0.7546], ["Cl", "4i", 0.1666, 0, 0.2516]], "relaxed_in": "r²SCAN+rVV10", "starting_structure": "a calculated one from the Alexandria database"}, "ground_state": {"method": "r²SCAN+rVV10", "program": "dft", "energy_above_hull_meV_per_atom": 6, "magnetic_order": "none"}, "notes_on_the_results": {"notes": ["Electrons, whose edge lies at the zone-boundary point k = (0, 0, 0.5): 32.9 mₑ along c, 93 along b and 140 normal to the bc plane, with a harmonic mean of 62. Their density-of-states mass, with all bands and valleys, is 18.5 mₑ. At the edge's own wavevector, the next band lies 0.20 eV higher. Among the states within 0.1 eV of the edge, that vertical distance falls to about 0.09 eV.", "HSE06 puts the conduction bottom at Γ, so the electrons' masses may differ from these."], "on_the_method": {"known_error": "We have no test on bands as narrow as its electrons' and holes', whose masses depend strongly on the functional, and whose real carriers often hop as small polarons."}}, "run_times": {"this_property": ["r²SCAN+rVV10 single point with band energies, 5 runs (9 atoms, 30 k-points): from 13 s (bands at 48 k-points) to 21 s (bands at 320 k-points) on 16 vCPUs (Intel Xeon), summing to 78 s.", "r²SCAN+rVV10 single point with band energies (9 atoms, 30 k-points, bands at 1 k-point): 13 s on 4 vCPUs (Intel Xeon).", "BoltzTraP2, band interpolation and Boltzmann transport (9 atoms, 14 bands, 567 irreducible k-points): 10 s on 4 vCPUs (AMD EPYC).", "Together these used 22 vCPU-minutes."]}}